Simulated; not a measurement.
{"formula": "Ca2HfZrP4", "space_group": "P2/m", "property": "Bader charges", "method": {"name": "r²SCAN, with Bader's analysis of the density", "program": "our DFT code", "known_error": "In our tests on over 100 crystals, our DFT code's and VASP's mean charges of an element differed by 0.01 e in the median, and by about 0.3 e at most, in perchlorates, where our DFT code's match a calculation with all the electrons."}, "notes": ["A Bader charge is not an oxidation state: in a salt it's usually smaller, and in an alloy it also counts how the atoms share the space.", "Our own script averages the atoms' charges, and gives any maximum of the density on a bond between two like atoms of a non-metal or metalloid to those atoms.", "Electrons between the atoms, as in an electride, count as an atom's unless the density has a maximum there.", "The values leave out spin–orbit coupling."], "structure": {"cell": {"a": 6.662, "b": 3.846, "c": 6.958, "beta": 108.61}, "sites": [["Ca", "1a", 0, 0, 0], ["Ca", "1e", 0.5, 0.5, 0], ["Hf", "1f", 0, 0.5, 0.5], ["Zr", "1g", 0.5, 0, 0.5], ["P", "2m", 0.2387, 0, 0.7226], ["P", "2n", 0.2567, 0.5, 0.2765]], "relaxed_in": "r²SCAN", "starting_structure": "a calculated one from the Alexandria database"}, "values": {"mean_charges_e": {"Ca": 1.42, "Hf": 1.98, "Zr": 1.93, "P": -1.69}, "mean_basin_volumes_Å3": {"Ca": 13.2, "Hf": 13.5, "Zr": 13.6, "P": 28.9}}, "ground_state": {"method": "r²SCAN", "program": "our DFT code", "energy_above_hull_meV_per_atom": 0, "magnetic_order": "none"}, "run_times": {"this_property": ["Our DFT code, r²SCAN single point with Bader charges (8 atoms, 490 k-points): 5 s on 16 vCPUs (AMD EPYC)."]}}